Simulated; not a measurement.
{"formula": "La3NbO4Se2F2", "space_group": "Pnma", "property": "point defect", "of": {"defect": "F vacancy", "site": ["F", "4c", 0.0618, 0.25, 0.8314]}, "method": {"name": "DD-RSH-CAM supercell at one k-point, with the atoms held where r²SCAN left them after a search in PBEsol, and corrected for its size", "program": "VASP 6.6.1, with our DFT code for the band gap and the permittivities, and pydefect 0.10.1 for the correction", "known_error": "Seven anion vacancies' levels were 0.2 eV from measured ones on average."}, "notes": ["Charges from +1 to −1 were calculated, in a supercell of 144 atoms whose images lie 11.4 Å apart. There, at one mean-value k-point, away from Γ, VASP relaxed six defect structures with PBEsol, and then, with r²SCAN, the best at each charge that the defect held. A relaxation stops, often at its first step in the second functional, once it is predicted to gain under 4 meV more in the first or 8 meV in the second, and that gain is counted. One that runs out of steps may have up to 50 meV left. The size correction (after Kumagai and Oba) uses a static permittivity taken as 18 to over 200 by axis. In our DFT code's perturbation theory with r²SCAN a polar vibration is imaginary, at 37i cm⁻¹, so the crystal has no static permittivity of its own, and that vibration is taken as real and very soft. Of two sites it is on the one that is lowest at a charge of +1, by 0.03 eV in PBEsol. Its other charges were started only there, and on another site its levels may differ.", "VASP then ran DD-RSH-CAM on three of the defect's structures and on the perfect cell, with the atoms held. Those are the states that were stable in r²SCAN or might become so, and the hybrid hasn't tested any other charge. The valence-band top is the perfect cell's highest level, moved by r²SCAN's step from its k-point to the true top, and the gap of 3.3 eV is DD-RSH-CAM's by our DFT code. DD-RSH-CAM's share of exact exchange falls from 100% at short range to 19% at long range, which is the inverse of the crystal's electronic permittivity, and is half way between at 0.4 Å. Where a band edge is made of d levels whose shell isn't full, DD-RSH-CAM's gap can be far too wide: by 1 to 3 eV in the monoxides from MnO to NiO (Liu et al., 2020, J. Phys.: Condens. Matter 32, 015502). In our tests it is 0.7 eV too wide in TiO₂, whose shell is empty, and in LiCoO₂, whose cobalt has no moment, it is 6.5 eV where HSE06 gives 4.2.", "The remaining notes are on the crystal's structure and ground state.", "The gap in r²SCAN is typically 20 to 30% too narrow, by our tests."], "caution": "Some of these results are doubtful; see the notes after them.", "structure": {"cell": {"a": 11.357, "b": 4.006, "c": 18.173}, "sites": [["La", "4c", 0.004, 0.25, 0.1067], ["La", "4c", 0.0656, 0.25, 0.6987], ["La", "4c", 0.2938, 0.25, 0.9679], ["Nb", "4c", 0.1938, 0.25, 0.3046], ["O", "4c", 0.0547, 0.25, 0.2458], ["O", "4c", 0.282, 0.25, 0.3999], ["O", "4c", 0.3153, 0.25, 0.2398], ["O", "4c", 0.3277, 0.25, 0.8203], ["Se", "4c", 0.007, 0.25, 0.42], ["Se", "4c", 0.2851, 0.25, 0.5915], ["F", "4c", 0.0618, 0.25, 0.8314], ["F", "4c", 0.0692, 0.25, 0.9732]], "relaxed_in": "r²SCAN", "starting_structure": "a calculated one from the Materials Project"}, "values": {"host_band_gap_eV": 3.26, "stable_charges": [1, 0], "further_charges_may_be_stable": true, "transition_levels": [{"charges": "+1/0", "above_valence_band_eV": 2.42, "below_conduction_band_eV": 0.84}]}, "ground_state": {"method": "r²SCAN", "program": "our DFT code", "energy_above_hull_meV_per_atom": 0, "magnetic_order": "none"}, "notes_on_the_results": {"notes": ["By its imaginary polar vibration the perfect crystal would distort at 0 K, and these numbers are for the undistorted form.", "As the Fermi level rises through the gap, the defect's charge goes from +1 to 0. (+1/0) lies 2.42 eV above the valence-band top and 0.84 eV below the conduction-band bottom. No negative state was found to be stable in the gap (but no starting structure put a second electron into the first one's distortion).", "Counting from the valence-band top, the study from r²SCAN's energies, in HSE06's gap of 2.7 eV, has (+1/0) at 2.14 eV. That puts (+1/0) 0.52 eV below HSE06's conduction-band bottom. That study's energy at a charge of 0 isn't plain r²SCAN's, whose self-interaction tends to spread a carrier. The trapped electron's energy is taken from its orbital, as calculated in the same structure without that carrier.", "At a charge of +1, its 3 nearest La (at first 2.41 Å away) move about 0.1 Å outwards, its nearest F (at first 2.58 Å away) moves about 0.35 Å inwards, and its 2 nearest O (at first 2.78 Å away) move about 0.2 Å inwards. At a charge of 0, with one unpaired electron and 68% of the atoms' spin on one Nb, its 3 nearest La (at first 2.41 Å away) move about 0.1 Å outwards, its nearest F (at first 2.58 Å away) moves about 0.4 Å inwards, and its 2 nearest O (at first 2.78 Å away) move about 0.2 Å inwards.", "At a charge of 0, DD-RSH-CAM leaves a force of 0.8 eV/Å, net of any in the perfect cell, on an atom, so that state might gain up to some tenths of an eV by relaxing. With self-interaction taken out, the study in r²SCAN traps an electron 0.52 eV from the conduction-band bottom, at a charge of 0. Methods can differ by half an eV or more on such a carrier, even on one structure."]}, "run_times": {"this_property": ["Our DFT code, r²SCAN DFPT permittivity and Born charges with their ground state (48 atoms, 20 k-points, further k-points of its own for the field's response): 3.0 min on 16 vCPUs (Intel Xeon).", "Our DFT code, RPA@r²SCAN dielectric matrix at one q-point with its ground state (48 atoms, 2 k-points, 3,449 empty bands, 100 eV screening cutoff): 8.5 min on 16 vCPUs (AMD EPYC).", "Our DFT code, DD-RSH-CAM single point (48 atoms, 10 k-points): 7.0 min on 32 vCPUs (AMD EPYC).", "Our DFT code, r²SCAN single point (48 atoms, 12 k-points): 34 s on 4 vCPUs (AMD EPYC).", "Our DFT code, HSE06 single point (48 atoms, 10 k-points): 8.6 min on 32 vCPUs (AMD EPYC).", "Our DFT code, r²SCAN single point with band energies (48 atoms, 24 k-points, bands at 4 k-points): 16 s on 16 vCPUs (AMD EPYC).", "Our DFT code, r²SCAN DFPT Γ-point phonons, permittivity and Born charges with their ground state (48 atoms, 20 k-points, further k-points of its own for the field's response): 6.8 min on 16 vCPUs (AMD EPYC).", "Our DFT code, r²SCAN DFPT Γ-point phonons with their ground state (48 atoms, 72 k-points): 26 min on 16 vCPUs (AMD EPYC).", "pydefect, finite-size charge corrections, 15 runs: 3 to 11 s each on 4 vCPUs, summing to 76 s.", "Its runs, timed or not, include those on the perfect crystal, and the semilocal search for the defect's structures."]}}